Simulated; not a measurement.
{"formula": "CaCeAc2P4", "space_group": "P2/m", "property": "spin–orbit splittings at the band edges", "method": {"name": "r²SCAN with spin–orbit coupling", "program": "dft", "known_error": "In our tests on 11 semiconductors with no atom heavier than tellurium, r²SCAN's split-off energies were typically 5% under the measured ones (in Carrier and Wei, arXiv:cond-mat/0403409), while its gaps are usually too narrow, and its spin splittings have had only one test against measurement (Sakano et al., arXiv:1205.3005)."}, "notes": ["The bands, and so the gap, were made self-consistent with spin–orbit coupling, with no atom moved.", "The crystal has an inversion, which with time reversal keeps every level twofold, so no band's spins are split.", "The remaining notes are on the crystal's structure and ground state.", "r²SCAN leaves the 4f electron of trivalent Ce at the Fermi level, which can make an insulator a metal. A partly filled 4f shell has several states in r²SCAN, and a calculation can end in one that is up to 0.1 eV per atom above the lowest.", "The ground state's two gaps alone don't show whether spin–orbit coupling has inverted the bands."], "caution": "Some of these results are doubtful; see the notes after them.", "structure": {"cell": {"a": 7.377, "b": 4.308, "c": 7.385, "beta": 109.29}, "sites": [["Ca", "1a", 0, 0, 0], ["Ce", "1f", 0, 0.5, 0.5], ["Ac", "1e", 0.5, 0.5, 0], ["Ac", "1g", 0.5, 0, 0.5], ["P", "2m", 0.2287, 0, 0.7365], ["P", "2n", 0.2326, 0.5, 0.2554]], "relaxed_in": "r²SCAN+rVV10", "starting_structure": "a calculated one from the Alexandria database"}, "values": {"r²SCAN_gap_without_the_coupling_eV": 0.31, "r²SCAN_gap_with_the_coupling_eV": 0.25, "valence_top_at": "Γ", "conduction_bottom_at": "Γ", "valence_spin_splitting_meV": 0, "valence_spin_splitting_coefficient_α_eV_Å": 0, "conduction_spin_splitting_meV": 0, "conduction_spin_splitting_coefficient_α_eV_Å": 0}, "ground_state": {"method": "r²SCAN+rVV10", "program": "dft", "energy_above_hull_meV_per_atom": 55, "magnetic_order": "none"}, "notes_on_the_results": {"notes": ["In so narrow a gap the coupling may have inverted the bands, which this calculation doesn't check.", "Without the coupling, the valence edge at Γ has three levels within 178 meV. With it, the second pair of levels there lies 118 meV lower than the first, and the third 232 meV lower. The closest fit to one threefold level has a split-off energy of 116 meV. That doesn't count as a value, since the fit misses one of the levels by 38 meV.", "Without the coupling, the conduction edge isn't a threefold level that lies clear of the other bands, so it gets no split-off energy.", "The remaining notes are on the crystal's structure and ground state.", "In r²SCAN+rVV10, a gap as narrow as this crystal's is often half the real one, or less.", "Its Ce comes out tetravalent, with no moment, which is doubtful in a compound without N, O, F or Cl: in our tests Ce was trivalent in all 30 such compounds that had a gap and a measured structure, though most of their formulas ask for that. So the real crystal, if it exists, may have moments on Ce, and then a narrower gap or none, whatever the method's usual error."]}, "run_times": {"this_property": ["r²SCAN single point, 2 runs (8 atoms): 24 s (48 k-points) and 55 s (168 k-points) on 4 vCPUs (Intel Xeon).", "r²SCAN single point with band energies (8 atoms, 120 k-points, bands at 191 k-points): 45 s on 16 vCPUs (Intel Xeon).", "r²SCAN single point with band energies (8 atoms, 120 k-points, bands at 5 k-points): 41 s on 4 vCPUs (Intel Xeon).", "r²SCAN+SOC single point with band energies (8 atoms, 80 k-points, with a search for the band edges over many further k-points): 2.3 min on 16 vCPUs (Intel Xeon).", "Together these used 57 vCPU-minutes."]}}